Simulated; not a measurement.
{"property": "binding of a point defect to a dislocation", "host": "GaP", "host_structure": "zinc-blende", "dislocation": "Lomer edge dislocation", "burgers_vector": "1/2⟨110⟩, 3.86 Å long", "line": "⟨110⟩", "glide_plane": "{001}", "core": "P core", "form": "5/7 ring (rings as seen along the line)", "defect": "interstitial Zn", "series": ["Interstitials at the Lomer edge dislocation (P core) in GaP, by defect", "Interstitial Zn at the dislocations of GaP, by dislocation"], "definition": "The defect's energy in the perfect crystal less that at its best place found at the core, each over the same cell without it, so that a positive value means attraction. The defect is defined by the atoms added and removed, and may take any shape. The main value has the Fermi level at the middle of each method's own gap, and on each side the charge that HSE06 makes stable there, among those found. The cores' own bands keep their filling.", "cell": "A periodic cell of 560 atoms, 15.4 Å long along the line, has two straight dislocations of opposite sign. Each lies 19 Å from the nearest other, and the cell was strained to cancel its mean stress, except along the line. The two cores are chemically unlike, and can carry opposite charges, which shifts each one's electrostatic potential. One dislocation takes the defect.", "method": "Plane-wave PAW DFT in our DFT code, at 0 K, with no vibrations or spin–orbit coupling. Every run has a cutoff of 330 eV (the middle of its fade, and below the program's default for many elements) and Gaussian smearing of 0.01 eV. r²SCAN relaxed the structures, at its own lattice. The values in HSE06 and a dielectric-dependent r²SCAN hybrid (10.7% exact exchange, which is 1/ε∞ in r²SCAN) are single points on those. Each supercell's energy follows our DFT code's search for lower electronic states, magnetic ones included. The reference is a perfect supercell of 576 atoms with the same length along the line. Forces are under 0.02 eV/Å, at the k-point (¼, ¼, ¼). Charged cells have Kumagai and Oba's correction, with r²SCAN's static permittivity (a mean of 11.4), and the two cells are aligned by the potential at the atoms farthest from the cores. A charge counts only where our own test finds its carriers bound to the defect, and not spread through the cell or along a core. A carrier that only a hybrid's own relaxation would trap is missed.", "search": "At the core the learned potential PET-MAD made 96 relaxations, from unlike hollows and other places and from random leaps. At each charge of the main search another learned potential relaxed 76 starts. In 304 more in all, the interstitial had changed places with a near atom. DFT relaxed 37 structures: the lowest of those, and at other charges its own lowest and some with a bond opened, and some for their likeness to the crystal's best. The perfect crystal was searched likewise, with 10 in DFT.", "known_errors": "This kind of calculation missed its small check against measurements. In Si, r²SCAN binds neutral O 44% and neutral B 90% more strongly than measured, and neutral Au 53% more weakly, though measurements average over sites. A weaker check of sites, mostly against images of nitride alloys, passed with 9 of 10: in eight cases in GaN, AlN and diamond (four from one experiment) r²SCAN puts the solute on the observed side of the core, as its size alone would, and in GaN it picks the dislocation that gathers more Al, but not the one that gathers more Mg. Binding energies in other hosts, and the charge levels, are unchecked. In 15 repeats, a cell with 1.8 times the atoms changed r²SCAN's binding by 0.025 eV (3%) on average, and by up to 0.08 eV (20%) for a charged dopant in GaAs. In 5, a longer line changed it by 0.016 eV (1%) on average. In 29 random cases, two searches from different seeds, one twice as wide and neither with exchanges of atoms, gave main values within 0.05 eV in 25. For a vacancy and an interstitial in SiC they differed by 0.6 and 0.7 eV (19 and 66%). In 6 cases the energy at some charge differed by over 0.1 eV, so the other charges and the levels are less sure. On 67 bindings in 14 semiconductors, r²SCAN in VASP differed by 0.024 eV (2%) on average, and at most by 0.18 eV (43%), for Cu in InP. That leaves out five in which VASP ended in another spin state, and those in which it gave no value. In 58 tests of r²SCAN, PBEsol and RPBE on small cells, these settings gave forces within 0.5% of those at 600 eV with the default cores.", "doubts": ["Some of these results are doubtful; see the notes after them."], "charge": {"at_the_core": 0, "in_the_perfect_crystal": 2}, "binding_energy_eV": {"r²SCAN": 1.67, "HSE06": 1.5, "dielectric-dependent r²SCAN hybrid": 1.58}, "by_charge": {"+2": {"r²SCAN at the core": "4 P + 4 Ga at 2.36–2.94 Å, 0.0 μB", "r²SCAN in the perfect crystal": "4 P + 6 Ga at 2.40–2.85 Å, 0.0 μB"}, "+1": {"r²SCAN at the core": "4 P + 3 Ga at 2.38–2.86 Å, 1.0 μB, and metastable, as freeing carriers to a band gains 0.32 eV", "r²SCAN in the perfect crystal": "4 P + 6 Ga at 2.41–2.83 Å, 1.0 μB"}, "0": {"r²SCAN at the core": "3 P + 1 Ga at 2.30–2.71 Å, 0.0 μB", "r²SCAN in the perfect crystal": "4 P + 1 Ga at 2.23–2.52 Å, 0.0 μB", "binding_eV": {"r²SCAN": 1.72, "HSE06": 1.79}}, "−1": {"r²SCAN at the core": "3 P + 1 Ga at 2.37–2.95 Å, 1.0 μB", "r²SCAN in the perfect crystal": "not calculated"}, "−2": {"r²SCAN at the core": "4 P at 2.37–2.70 Å, 0.0 μB", "r²SCAN in the perfect crystal": "leaves electrons in a band"}, "−3": {"r²SCAN at the core": "4 P at 2.37–2.70 Å, 1.0 μB, but not stable while the clean core is neutral, so the core itself may hold these carriers", "r²SCAN in the perfect crystal": "not calculated"}}, "charge_levels": {"about": "Transitions between the charges that count, in eV above the perfect crystal's valence edge, so with no shallow, hydrogen-like ones. HSE06 has only the charges that r²SCAN makes stable in or near its gap, at the core or in the crystal. The core's are given only within the window in which the clean core stays neutral, as judged by the clean array's bands and by opening a bond to trap two carriers.", "r²SCAN": {"crystal's_gap": 1.85, "in_the_perfect_crystal": {"+2/0": 0.95}, "window": [0.34, 1.14], "at_the_core": {"0/−2": 0.87}, "binding_eV_with_the_Fermi_level_at_the_window's_ends": [0.5, 2.26]}, "HSE06": {"crystal's_gap": 2.23, "in_the_perfect_crystal": {"+2/0": 1.26}, "window": [0.37, 1.59], "at_the_core": {"+2/0": 0.42, "0/−2": 1.17}, "binding_eV_with_the_Fermi_level_at_the_window's_ends": [2.62]}}, "by_place": {"about": "r²SCAN's binding at each unlike place that it relaxed, with the charge +2 there and in the perfect crystal. It leaves out 2 where the defect didn't hold that charge or the other dislocation changed, which may be lower. ", "columns": ["x from the core's middle (Å)", "y", "the clean site's volume (% over the crystal's)", "nearest atoms", "binding (eV)"], "rows": [[8.2, -0.9, 2.1, "4 P + 4 Ga at 2.36–2.94 Å"], [6.0, -3.7, 4.2, "4 P + 6 Ga at 2.38–2.93 Å"], [6.8, 1.9, 0.4, "4 P + 3 Ga at 2.33–2.89 Å"], [0.0, -6.4, 8.0, "4 P + 5 Ga at 2.40–2.98 Å"]]}, "structures_in_r²SCAN": {"about": "Of the main states. Atoms are given in Å from the guest, with z along the line, and at the core y normal to {001}. The crystal's nearest neighbours are 2.36 Å apart. An interstitial's clean site is the six nearest atoms of the clean cell. A Löwdin charge depends on its basis, and suits only a comparison of the two places.", "clean_core": {"period_ang": 3.86, "in_7.71_ang_of_line": {"rings_of_3_4_5_or_7_atoms": {"5": 4, "7": 4}, "atoms_without_their_four_usual_neighbours": {"P bonded to 3 Ga and 1 P": 4}}, "shortest_and_longest_bonds_ang": {"Ga–P": [2.26, 2.55], "P–P": [2.24, 2.24]}, "least_and_greatest_bond_angle_deg": [94, 128]}, "at_the_core": {"ang_from_the_core's_middle": 3.9, "side": "away from the extra half-plane (stretched)", "clean_site's_Voronoi_volume_percent_over_the_crystal's": 11.2, "nearest_atoms": "3 P + 1 Ga at 2.30–2.71 Å", "host_atoms_that_moved_over_0.3_bonds": 1, "Lowdin_charge_e": 1.25, "moment_added_to_the_cell_muB": 0.0, "atoms": ["Zn 0.00 0.00 0.00", "P 0.53 -1.14 -1.92", "P 0.53 -1.13 2.01", "P -1.79 1.67 0.06", "Ga 0.88 2.00 1.61", "P 3.01 1.79 0.12", "Ga -1.42 -2.58 -1.90", "Ga -1.43 -2.58 2.02", "Ga -3.67 0.21 0.07", "Ga 0.56 0.35 -3.78", "Ga 0.50 0.33 3.92", "Ga 2.53 -2.54 -1.85", "P -3.44 -1.20 -1.86", "Ga -2.05 3.02 -1.87", "Ga 2.53 -2.54 2.00", "P -3.45 -1.19 2.00", "Ga -2.07 3.03 2.01", "P -1.37 -3.98 0.07"]}, "in_the_perfect_crystal": {"nearest_atoms": "4 P + 6 Ga at 2.40–2.85 Å", "host_atoms_that_moved_over_0.3_bonds": 0, "Lowdin_charge_e": 1.44, "moment_added_to_the_cell_muB": 0.0, "charge_correction_eV": 0.26, "atoms": ["Zn 0.00 0.00 0.00", "P 2.26 0.80 0.00", "P 0.00 -2.40 0.00", "P -1.14 0.80 -1.96", "P -1.14 0.80 1.96", "Ga 1.16 1.64 -2.01", "Ga 2.32 -1.64 0.00", "Ga 1.16 1.65 2.01", "Ga -1.17 -1.64 -2.01", "Ga -1.17 -1.64 2.01", "Ga -2.33 1.65 0.00"]}}, "notes_on_the_results": {"doubts": ["So whatever happens over about 5 Å from a core may owe more to the cell than to a lone dislocation."]}, "run_times": ["r²SCAN relaxation of the host alone in the dipole's cell, with a search for lower electronic states, in our DFT code (560 atoms): 37 s on one H200.", "a search of a defect's sites and shapes, with the learned potential PET-MAD, 2 runs (560 to 576 atoms): 224 to 369 s each on 16 vCPUs (Intel Xeon).", "r²SCAN relaxation of the defect in the dipole's cell, with a search for lower electronic states, in our DFT code, 37 runs (561 atoms): 42 to 118 s each on one H100.", "relaxations with a learned potential, and not DFT, 17 runs (561 to 577 atoms): 4 to 20 s each on one shared H100.", "r²SCAN relaxation of the host after the guest has left, in the dipole's cell, with a search for lower electronic states, in our DFT code, 8 runs (560 atoms): 43 to 86 s each on one H100.", "HSE06 single point of the defect in the dipole's cell, with a search for lower electronic states, in our DFT code, 4 runs (561 atoms): 83 to 98 s each on one H100.", "HSE06 single point of the host alone in the dipole's cell, with a search for lower electronic states, in our DFT code (560 atoms): 84 s on one H200.", "r²SCAN relaxation of carriers that the clean core traps, in the dipole's cell, with a search for lower electronic states, in our DFT code, 2 runs (560 atoms): 68 to 69 s each on one H200.", "dielectric-dependent r²SCAN hybrid single point of the defect in the dipole's cell, with a search for lower electronic states, in our DFT code (561 atoms): 111 s on one H100.", "dielectric-dependent r²SCAN hybrid single point of the host alone in the dipole's cell, with a search for lower electronic states, in our DFT code (560 atoms): 104 s on one H200.", "r²SCAN relaxation of the host alone in the perfect supercell, with a search for lower electronic states, in our DFT code (576 atoms): 35 s on one H200.", "r²SCAN relaxation of the defect in the perfect supercell, with a search for lower electronic states, in our DFT code, 10 runs (577 atoms): 41 to 66 s each on one H100.", "HSE06 single point of the defect in the perfect supercell, with a search for lower electronic states, in our DFT code, 2 runs (577 atoms): 89 to 92 s each on one H100.", "HSE06 single point of the host alone in the perfect supercell, with a search for lower electronic states, in our DFT code (576 atoms): 79 s on one H200.", "dielectric-dependent r²SCAN hybrid single point of the defect in the perfect supercell, with a search for lower electronic states, in our DFT code (577 atoms): 120 s on one H100.", "dielectric-dependent r²SCAN hybrid single point of the host alone in the perfect supercell, with a search for lower electronic states, in our DFT code (576 atoms): 112 s on one H200."]}